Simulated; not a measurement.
{"formula": "Pt2Au7", "space_group": "P-62m", "property": "optical response and colour of a metal", "method": {"name": "r²SCAN", "program": "dft", "known_error": "In our tests on 21 metals, its reflectance near 633 nm missed the measured one by 4 percentage points in the median, but by 19 to 28 in copper, TiN and AuAl₂, and in an earlier test by 38 in VN."}, "notes": ["The spectrum is that of independent particles, without local fields or spin–orbit coupling. The free electrons' damping isn't calculated, but taken as 0.1 eV. The transitions between bands are smeared by 0.1 eV, and their lifetimes, which would smooth peaks and dips, are left out.", "A reflectance is a flat surface's at normal incidence, and the colour is that of its mirror reflection in daylight. They and ε are means over polarisations. The film is free-standing and has that mean ε, and the sunlight is AM1.5G. The sphere is far smaller than the wavelength, and a value for a range is a mean over photon energy.", "r²SCAN puts the filled d bands of Au too high, so any transitions from them begin too low, in a true metal by some tenths of an eV.", "The lowest plasmon is taken as the first energy at which ε₁ rises through zero with an ε₂ under 2, or under 5 if that zero is sharp."], "structure": {"cell": {"a": 7.965, "c": 2.812}, "sites": [["Pt", "2c", "1/3", "2/3", 0], ["Au", "1b", 0, 0, 0.5], ["Au", "3f", 0.3113, 0, 0], ["Au", "3g", 0.6388, 0, 0.5]], "relaxed_in": "r²SCAN", "starting_structure": "a calculated one from the Alexandria database"}, "values": {"unscreened_plasma_energy_of_free_electrons_eV": 6.43, "least_unscreened_plasma_energy_over_polarisations_eV": 6.05, "polarisation_of_plasmon_and_onset": "along c", "lowest_plasmon_eV": null, "interband_onset_eV": null, "reflectance_percent": {"450 nm": 53, "550 nm": 59, "633 nm": 62, "650 nm": 62}, "permittivity_at_633_nm": {"ε1": -7.8, "ε2": 16}, "interband_ε2": {"0.5 eV": 53, "0.75 eV": 45, "1 eV": 30, "1.25 eV": 21, "1.5 eV": 15, "2 eV": 16, "3 eV": 9.8, "5 eV": 5.4}, "plasmonic_quality_−ε1/ε2_at_633_nm": 0.48, "colour_CIELAB": {"L*": 82, "a*": 0, "b*": 6, "C*": 6}, "sunlight_absorbed_by_an_opaque_piece_percent": 32, "daylight_through_a_10_nm_film_percent": 29, "width_of_hyperbolic_range_eV": 0.0, "absorption_of_a_small_sphere_in_water_um2_per_um3": {"400 to 700 nm": 21, "700 to 1350 nm": 4.8}, "mean_interband_ε2_from_800_to_2500_nm": 32}, "ground_state": {"method": "r²SCAN", "program": "dft", "energy_above_hull_meV_per_atom": 68, "magnetic_order": "none"}, "notes_on_the_results": {"notes": ["The free electrons' plasma energy is 6.43 eV (6.0 across c and 7.1 along c). The plasmon is given for light polarised along c, where the crystal conducts best. That polarisation's ε₁ first rises through zero at 4.61 eV, but with an ε₂ of 5.3 that is too damped to count as a plasmon. That polarisation has no plasmon up to 24 eV.", "For light polarised along c, the ε₂ of the transitions between bands is already over 1 at 0.3 eV, the lowest energy that is looked at, so no onset is given.", "The absorption of a small sphere of it in water has no strong, clear peak between 0.5 and 5 eV, but rises to 67 μm² per μm³ by 5 eV. The sphere's plasmon needs ε₁ near −3.5 and a small ε₂.", "From 5.09 eV to 5.39 eV, ε₁ is negative for one polarisation and positive for another, and that is the widest of several such stretches. But to count as hyperbolic it has to be larger in size than ε₂ in both, and no such range is 0.05 eV wide. Within that stretch it comes nearest at 5.24 eV, where ε is 0.49 + 5.2i across c and −0.08 + 5.5i along c."]}, "run_times": {"this_property": ["r²SCAN single point with independent-particle optics (9 atoms, 540 k-points, 145 bands, k·p interpolation between the k-points): 78 s on 4 vCPUs (AMD EPYC)."]}}